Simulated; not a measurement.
{"formula": "K2MoO3S", "space_group": "C2/m", "property": "Bader charges", "method": {"name": "r²SCAN, with Bader's analysis of the density", "program": "our DFT code", "known_error": "In our tests on over 100 crystals, our DFT code's and VASP's mean charges of an element differed by 0.01 e in the median, and by about 0.3 e at most, in perchlorates, where our DFT code's match a calculation with all the electrons."}, "notes": ["A Bader charge is not an oxidation state: in a salt it's usually smaller, and in an alloy it also counts how the atoms share the space.", "Our own script averages the atoms' charges, and gives any maximum of the density on a bond between two like atoms of a non-metal or metalloid to those atoms.", "The remaining notes are on the crystal's structure and ground state.", "In a wide-gap oxide of Ti, V, Nb, Ta, Mo or W, the gap in r²SCAN is typically 0 to 15% below the measured edge of absorption, by our tests."], "values": {"mean_charges_e": {"K": 0.86, "Mo": 2.45, "O": -1.05, "S": -1.03}, "mean_basin_volumes_Å3": {"K": 20.0, "Mo": 11.9, "O": 18.6, "S": 35.3}}, "structure": {"cell": {"a": 12.953, "b": 6.144, "c": 7.611, "beta": 109.24}, "sites": [["K", "4i", 0.0077, 0, 0.2952], ["K", "4i", 0.3265, 0, 0.7645], ["Mo", "4i", 0.3503, 0, 0.2908], ["O", "4i", 0.4493, 0, 0.1802], ["O", "8j", 0.1343, 0.2659, 0.5699], ["S", "4i", 0.1811, 0, 0.0824]], "relaxed_in": "r²SCAN", "starting_structure": "a calculated one from the Materials Project"}, "ground_state": {"method": "r²SCAN", "program": "our DFT code", "energy_above_hull_meV_per_atom": 0, "magnetic_order": "none"}, "run_times": {"this_property": ["Our DFT code, r²SCAN single point with Bader charges (14 atoms, 135 k-points): 21 s on 4 vCPUs (AMD EPYC)."]}}